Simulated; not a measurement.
{"formula": "La2CoGa", "space_group": "Cmcm", "property": "optical response and colour of a metal", "method": {"name": "r²SCAN", "program": "dft", "known_error": "In our tests on 21 metals, its reflectance near 633 nm missed the measured one by 4 percentage points in the median, but by 19 to 28 in copper, TiN and AuAl₂, and in an earlier test by 38 in VN."}, "notes": ["The spectrum is that of independent particles, without local fields or spin–orbit coupling. The free electrons' damping isn't calculated, but taken as 0.1 eV. The transitions between bands are smeared by 0.1 eV, and their lifetimes, which would smooth peaks and dips, are left out.", "A reflectance is a flat surface's at normal incidence, and the colour is that of its mirror reflection in daylight. They and ε are means over polarisations. The film is free-standing and has that mean ε, and the sunlight is AM1.5G. The sphere is far smaller than the wavelength, and a value for a range is a mean over photon energy.", "r²SCAN misplaces the f levels of La, so the transitions from or to them are unreliable.", "The lowest plasmon is taken as the first energy at which ε₁ rises through zero with an ε₂ under 2, or under 5 if that zero is sharp. The strongest peak of energy loss can lie far higher. Over 8 eV ε₁ often grazes zero, so the plasmon can be many eV wide, and another zero could have counted. Its energy hasn't been tested against measurement.", "The remaining notes are on the crystal's structure and ground state.", "r²SCAN puts the magnetic metals Cr, Fe and Co too low in energy beside many of their compounds, so one that has been made can seem unstable, most of all where that element is among its competing phases."], "values": {"unscreened_plasma_energy_of_free_electrons_eV": 2.82, "least_unscreened_plasma_energy_over_polarisations_eV": 2.7, "polarisation_of_plasmon_and_onset": "none, as they are those of the mean ε", "lowest_plasmon_eV": 11.83, "interband_onset_eV": null, "reflectance_percent": {"450 nm": 55, "550 nm": 56, "633 nm": 57, "650 nm": 58}, "permittivity_at_633_nm": {"ε1": -3.4, "ε2": 19}, "interband_ε2": {"0.5 eV": 88, "0.75 eV": 64, "1 eV": 49, "1.25 eV": 37, "1.5 eV": 25, "2 eV": 19, "3 eV": 13, "5 eV": 7.4}, "plasmonic_quality_−ε1/ε2_at_633_nm": 0.18, "colour_CIELAB": {"L*": 79, "a*": 1, "b*": 1, "C*": 1}, "sunlight_absorbed_by_an_opaque_piece_percent": 38, "daylight_through_a_10_nm_film_percent": 24, "width_of_hyperbolic_range_eV": 0.0, "absorption_of_a_small_sphere_in_water_um2_per_um3": {"400 to 700 nm": 17, "700 to 1350 nm": 4.7}, "mean_interband_ε2_from_800_to_2500_nm": 50}, "structure": {"cell": {"a": 5.298, "b": 11.02, "c": 6.816}, "sites": [["La", "4a", 0, 0, 0], ["La", "4c", 0, 0.3149, 0.25], ["Co", "4c", 0, 0.8304, 0.25], ["Ga", "4c", 0, 0.6153, 0.25]], "relaxed_in": "r²SCAN", "starting_structure": "a calculated one from the Alexandria database"}, "ground_state": {"method": "r²SCAN", "program": "dft", "energy_above_hull_meV_per_atom": 139, "magnetic_order": "none"}, "notes_on_the_results": {"notes": ["The free electrons' plasma energy is 2.82 eV (2.9 along a, 2.9 along b and 2.7 along c). With the transitions between bands, the lowest plasmon lies at 11.83 eV, where the mean ε₁ rises through zero and ε₂, with the free electrons' part, is 0.59.", "The mean ε₂ of the transitions between bands is already over 1 at 0.3 eV, the lowest energy that is looked at, so no onset is given. A clear window, in which it stays under 1 just above the plasmon, is looked for only where the plasmon lies under 5 eV.", "At 633 nm, depending on the polarisation, it reflects 57% along a, 58% along b and 56% along c, a contrast of 3 points by the unrounded values.", "The absorption of a small sphere of it in water has no strong, clear peak between 0.5 and 5 eV, but rises to 71 μm² per μm³ by 5 eV. The sphere's plasmon needs ε₁ near −3.5 and a small ε₂.", "From 0.55 eV to 1.17 eV, ε₁ is negative for one polarisation and positive for another, and that is the widest of several such stretches. But to count as hyperbolic it has to be larger in size than ε₂ in both, and no such range is 0.05 eV wide. Within that stretch it comes nearest at 0.80 eV, where ε is 8.6 + 51i along a, −21 + 80i along b and −4.8 + 56i along c."]}, "run_times": {"this_property": ["r²SCAN single point with independent-particle optics (8 atoms, 300 k-points, 167 bands, k·p interpolation between the k-points): 4.9 min on 4 vCPUs (Intel Xeon)."]}}